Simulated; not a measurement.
{"formula": "Sr2RhSbO6", "space_group": "P2_1/c", "property": "point defect", "of": {"defect": "N on O's site", "site": ["O", "4e", 0.3238, 0.0086, 0.255]}, "method": {"name": "r²SCAN supercell at one k-point, searched from several starting structures in PBEsol, corrected for its size, and set against HSE06's band edges", "program": "VASP 6.6.1, with our DFT code for the band edges and the permittivity, and pydefect 0.10.1 for the correction", "known_error": "Twenty-four acceptors' levels were 0.26 eV from measured ones on average, and mostly too deep; formation energies were 0.5 eV off for Schottky and Frenkel pairs, nearly all in halides, and a like calculation of neutral oxygen vacancies was 0.8 eV off."}, "notes": ["N₂ and O₂ are taken as no richer than at 1000 K and 1 bar, and all else is at 0 K.", "Only the nearest neighbours are listed, so longer bonds may be left out."], "caution": "Some of these results are doubtful; see the notes after them.", "structure": {"cell": {"a": 5.649, "b": 5.61, "c": 9.743, "beta": 125.35}, "sites": [["Sr", "4e", 0.2438, 0.0292, 0.7491], ["Rh", "2a", 0, 0, 0], ["Sb", "2d", 0.5, 0, 0.5], ["O", "4e", 0.1867, 0.2125, 0.464], ["O", "4e", 0.253, 0.7211, 0.464], ["O", "4e", 0.3238, 0.0086, 0.255]], "relaxed_in": "r²SCAN", "starting_structure": "a calculated one from the Alexandria database"}, "values": {"host_band_gap_eV": 2.03, "stable_charges": [0, -1], "further_charges_may_be_stable": true, "transition_levels": [{"charges": "0/-1", "above_valence_band_eV": 1.69, "below_conduction_band_eV": 0.33}], "formation_energy_with_fermi_level_at_valence_band_top_eV": {"0": 3.36, "-1": 5.06}, "formation_energy_with_fermi_level_in_mid_gap_eV": 3.36, "growth_for_these_energies": {"favours_the_defect": "most", "chemical_potentials_from_elements_at_0_K_eV": {"N": -1.03, "O": -1.68}, "in_equilibrium_with": ["the phases into which the crystal would decompose, in its place", "N₂ gas at 1000 K and 1 bar", "elemental Rh", "solid SrRh₂O₄ (structure by analogy)", "solid Sr₆Sb₂O₁₁ (structure by analogy)", "solid Sr₂Sb₂O₇ from the Materials Project"]}, "unpaired_electrons": {"0": 1, "-1": 0}, "capture_of_a_carrier": {"charge_before": -1, "captures": "hole", "zero_phonon_line_eV": 1.69, "relaxation_energy_eV": 0.39, "mean_phonon_energy_meV": 54, "huang_rhys_factor": 7.2, "classical_barrier_to_nonradiative_capture_eV": 1.09, "emission_peak_if_radiative_eV": 1.3, "emission_width_at_300_K_eV": 0.39}}, "ground_state": {"method": "r²SCAN", "program": "our DFT code", "energy_above_hull_meV_per_atom": 19, "magnetic_order": "none"}, "notes_on_the_results": {"notes": ["Charges from +1 to −1 were calculated, in a supercell of 80 atoms whose images lie 11.2 Å apart. There, at one mean-value k-point, away from Γ, VASP relaxed ten defect structures with PBEsol, and then, with r²SCAN, the best at each charge that the defect held. A relaxation stops, often at its first step in the second functional, once it is predicted to gain under 4 meV more in the first or 8 meV in the second, and that gain is counted. One that runs out of steps may have up to 50 meV left. The size correction (after Kumagai and Oba) uses a static permittivity of 14.4 to 15.7 by axis. Of three sites it is on the one that is lowest at a charge of −1, by 0.00 and 0.07 eV in PBEsol. Its other charges were started only there, and on another site its levels may differ.", "Aligned by the mean electrostatic potential, HSE06's valence-band top lies 1.05 eV below r²SCAN's, and its conduction-band bottom 0.19 eV above r²SCAN's, whose gap is 0.79 eV with the supercell's settings. These values leave out spin–orbit coupling, which narrows the ground state's gap by 0.04 eV. Unless it is said below, a deep level stays put while those edges move, so its depth changes by that edge's shift.", "It isn't clear whether one of its orbitals shifts with a band edge from r²SCAN to HSE06, which leaves its donor level (between 1.27 and 2.03 eV below the conduction-band bottom) unsettled.", "At a charge of −1, it has 1 Sb at 1.98 Å, 1 Rh at 1.99 Å and 2 Sr at 2.43 to 2.69 Å, where O had 1 Sb at 1.99 Å, 1 Rh at 2.06 Å and 2 Sr at 2.47 to 2.63 Å. At a charge of 0, with one unpaired electron and 83% of the atoms' spin on one N and one Rh, it has 1 Rh at 1.91 Å, 1 Sb at 2.06 Å and 2 Sr at 2.50 to 2.72 Å, where O had 1 Sb at 1.99 Å, 1 Rh at 2.06 Å and 2 Sr at 2.47 to 2.63 Å. At a charge of +1, it has 1 Rh at 1.90 Å, 1 Sb at 2.06 Å and 2 Sr at 2.51 to 2.74 Å, where O had 1 Sb at 1.99 Å, 1 Rh at 2.06 Å and 2 Sr at 2.47 to 2.63 Å.", "These energies put the crystal 19 meV per atom above its competing phases of other formulas, which is within the functional's error, so it is taken as level with them, which narrows the chemical potentials' range or fixes them.", "At a charge of −1 the defect can capture a hole from the valence-band top, which frees 1.69 eV. The atoms then move, by 1.8 amu^½ Å in mass-weighted distance, and give 0.39 eV to phonons, so the emission peaks at 1.30 eV. Of that relaxation, 0.15 eV is the correction for the cell's size, mostly for the ions' polarisation beyond it. The motion and its forces are only those within the cell. By the forces that set off that motion, the phonons' mean energy is 54 meV, and so the Huang–Rhys factor is 7.2. That makes the band 0.34 eV wide at half its height in the cold, and 0.39 eV at 300 K. The two states' parabolas cross 1.1 eV up, which is the classical barrier to capture without light. Any error in HSE06's gap passes into these energies. Stiff modes rule the phonons' mean energy, so the Huang–Rhys factor is a lower bound. In our tests in GaN, this method's emission peaks were 0.15 to 0.9 eV too low.", "This method has missed carriers that trap themselves on low-spin Co in its oxides, so it may miss one on Rh here, and a level near a band edge may in truth be deeper. Not every starting structure settled in the search for a distortion that traps a hole at a charge of −1, so a lower state at a charge of 0 may have been missed.", "The energy at a charge of +1 turns on whether one of its orbitals shifts with a band edge from r²SCAN to HSE06, so neither that nor its levels are settled. Whether a charge more positive than 0 is stable isn't known, since that turns on an energy that this method can't give.", "These numbers aren't settled, and are only for information. With the Fermi level at the valence-band top, the formation energy came out at 2.60 eV at a charge of +1. Counted from the valence-band top, the runs put the level (+1/0) at 0.76 eV.", "The remaining notes are on the crystal's structure and ground state.", "In our tests on compounds of Rh, Ir, Pd, Pt or Au with oxygen or a halogen, so narrow a gap in r²SCAN was typically 45 to 65% narrower than HSE06's, which may itself be too wide."]}, "run_times": {"this_property": ["Our DFT code, r²SCAN single point (20 atoms, 36 k-points): 11 s on 4 vCPUs (Intel Xeon).", "Our DFT code, HSE06 single point with band energies (20 atoms, 75 k-points, bands at 1 k-point): 3.1 min on 16 vCPUs (Intel Xeon).", "Our DFT code, r²SCAN single point with band energies (20 atoms, 80 k-points, bands at 4 k-points): 16 s on 4 vCPUs (Intel Xeon).", "Our DFT code, r²SCAN DFPT Γ-point phonons, permittivity and Born charges with their ground state (20 atoms, 96 k-points, further k-points of its own for the field's response): 2.6 min on 16 vCPUs (Intel Xeon).", "pydefect, finite-size charge corrections, 17 runs: 2 to 3 s each on 4 vCPUs, summing to 40 s.", "Its runs, timed or not, include those on the perfect crystal, and any on an element, but not those behind its hull of competing phases."]}}